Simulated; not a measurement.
{"formula": "Li2CuF5", "space_group": "C2/c", "property": "relaxed structure and formation energy", "method": {"name": "r²SCAN", "program": "dft", "known_error": "On oxides and halides in our tests, it missed measured formation enthalpies by 0.07 eV per atom and volumes by 1% on average. Its competing phases and elements may have used any of our builds. Put on one zero, their energies agreed within 0.13 meV per atom in nine of ten, but about one magnetic run in fifty ended in another state."}, "notes": ["DFT took every step of the relaxation. No distortion of lower symmetry was looked for, except any that an order of spins or orbitals brings, so the crystal may be unstable against one.", "The hull is built from a list of measured and predicted phases of these elements, in the same method. Most of those were relaxed by a learned potential and then loosely by DFT, which in a few left the potential's cell as it was.", "In our tests the cohesive energies of 22 transition metals missed by 0.4 eV per atom on average, and a compound carries its elements' errors in proportion.", "A label such as F1 counts that element's sites, in the structure's order.", "The formation energy is relative to bcc Li, fcc Cu and F₂ molecules.", "Its gap is called direct or indirect in the zone of the magnetic cell, which is twice as large as the crystal's primitive cell and folds its bands.", "r²SCAN can choose the wrong magnetic order, or give one to a crystal that really has none."], "caution": "Some of these results are doubtful; see the notes after them.", "structure": {"cell": {"a": 9.949, "b": 5.015, "c": 6.945, "beta": 112.01}, "sites": [["Li", "8f", 0.1373, 0.4766, 0.2294], ["Cu", "4a", 0, 0, 0], ["F", "4e", 0, 0.8353, 0.25], ["F", "8f", 0.0811, 0.3225, 0.4557], ["F", "8f", 0.183, 0.1442, 0.1431]], "relaxed_in": "r²SCAN", "before_relaxation": {"source": "a calculated one from the Materials Project", "space_group": "P-1", "cell": {"a": 4.912, "b": 5.461, "c": 7.163, "alpha": 108.95, "beta": 93, "gamma": 115.51}, "sites": [["Li", "2i", 0.3528, 0.7368, 0.2779], ["Li", "2i", 0.375, 0.7324, 0.7533], ["Cu", "1a", 0, 0, 0], ["Cu", "1b", 0, 0, 0.5], ["F", "2i", 0.0324, 0.3669, 0.6506], ["F", "2i", 0.1971, 0.9996, 0.7365], ["F", "2i", 0.2381, 0.8398, 0.045], ["F", "2i", 0.3246, 0.3588, 0.1401], ["F", "2i", 0.4032, 0.1731, 0.4542]]}}, "values": {"formation_energy_eV_per_atom": -2.443, "energy_above_hull_meV_per_atom": 5, "cohesive_energy_eV_per_atom": 3.87, "band_gap_eV": 1.59, "gap_is_direct": false, "least_direct_gap_eV": 1.63, "density_g_per_cm3": 3.56, "volume_Å3_per_atom": 10.04, "magnetic_order": "antiferromagnetic", "kind_of_order_is_decided_in_this_method": true, "net_moment_μB_per_formula_unit": 0.0, "dimensions_of_bonding": 3, "is_polar": false, "nearest_neighbours_Å": {"Cu–F": 1.86, "Li–F": 1.87}, "neighbours": {"Li": "6 F at 1.87 to 2.30 Å [LiF₆ octahedron, uneven bonds, angles 73 to 107°]", "Cu": "6 F (2 at 1.86, 2 at 1.88 and 2 at 1.92 Å) [CuF₆ octahedron, angles 86 to 94°]", "F1": "2 Cu at 1.92 Å (129° apart) and 2 Li at 2.30 Å", "F2": "1 Cu at 1.88 Å and 3 Li (1 at 2.01, 1 at 2.04 and 1 at 2.21 Å)", "F3": "1 Cu at 1.86 Å and 2 Li at 1.87 and 1.88 Å"}, "shortest_distances_of_other_pairs_Å": {"Li–Li": 2.85, "Li–Cu": 2.91, "Cu–Cu": 3.47}, "lowest_mixture_of_other_formulas": [{"formula": "Li3CuF6", "space_group": "R3", "share_of_atoms": 0.625, "formation_energy_eV_per_atom": -2.603, "structure_is_from": "our own calculations"}, {"formula": "LiCuF4", "space_group": "P2_1/c", "share_of_atoms": 0.375, "formation_energy_eV_per_atom": -2.191, "structure_is_from": "the Materials Project"}], "energy_above_that_mixture_meV_per_atom": 5}, "notes_on_the_results": {"notes": ["The crystal's relaxation began in space group P-1 with 16 atoms in the primitive cell, and ended within 0.03 Å of the higher symmetry of space group C2/c.", "Through its 6 F, Li shares a face with 1 Li, edges with 1 Li and 2 Cu, and corners with 4 Li (Li–F–Li 119 to 123°) and 3 Cu. Through its 6 F, Cu shares edges with 4 Li, and corners with 6 Li and 2 Cu (Cu–F–Cu 129°).", "Started from a learned potential's guess instead, DFT relaxes the crystal into another form, which isn't clearly lower.", "Another structure of this formula, one from the Materials Project in space group P-1, lies 20 meV per atom above the crystal.", "Without a U, the gap in r²SCAN of a compound with moments on an open d shell can be several times too narrow."]}, "run_times": {"relaxation_and_ground_state": ["The learned potential PET-MAD, first guess at the structure, which DFT may not use (16 atoms): 13 s on 4 vCPUs (AMD EPYC).", "r²SCAN single point, 33 runs (spin-polarised): from 4 s (16 atoms, 80 k-points, light settings) to 69 s (64 atoms, 80 k-points) on 16 vCPUs, summing to 7.4 min.", "r²SCAN single point, 2 runs (16 atoms, 60 k-points, light settings): 10 to 12 s each on 4 vCPUs (Intel Xeon).", "r²SCAN relaxation, 7 runs (spin-polarised): from 12 s (16 atoms, 60 k-points, 5 steps) to 30 s (32 atoms, 144 k-points, 2 steps) on 16 vCPUs, summing to 2.1 min.", "r²SCAN single point with band energies, 3 runs (32 atoms, 144 k-points, spin-polarised): from 31 s (bands at 15 k-points) to 36 s (bands at 45 k-points) on 16 vCPUs, summing to 1.7 min.", "Together these used 3.0 vCPU-hours."]}}